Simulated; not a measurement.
{"formula": "C16H19OP", "space_group": "P2_1", "property": "electric field gradients and quadrupole couplings", "method": {"name": "r²SCAN+rVV10", "program": "dft", "known_error": "In our tests on 74 crystals, 83 quadrupole couplings of various elements lay typically 10% from the measured ones, and within 25% four times in five, though small ones can be far off."}, "notes": ["The gradients are for atoms at rest. Vzz is the tensor's principal value of largest size. A coupling is the size of eQVzz/h, for the isotope's tabulated quadrupole moment Q (Stone, IAEA, INDC(NDS)-0833, 2021). A site's number counts its element's sites in the structure's order.", "Our tests had no ²H. Where water or a CH₃, NH₃ or NH₄ group turns, a measured coupling is an average, and can be far smaller.", "The remaining notes are on the crystal's structure and ground state.", "In a crystal of molecules, the gap in r²SCAN+rVV10 was typically 35 to 45% narrower than by G₀W₀ in our tests."], "structure": {"cell": {"a": 6.171, "b": 9.262, "c": 12.005, "beta": 101.78}, "sites": [["C", "2a", 0.0223, 0, 0.4291], ["C", "2a", 0.0333, 0.0608, 0.7804], ["C", "2a", 0.0783, 0.205, 0.7617], ["C", "2a", 0.1015, 0.6402, 0.9572], ["C", "2a", 0.1182, 0.5498, 0.8666], ["C", "2a", 0.1863, 0.9536, 0.7708], ["C", "2a", 0.2274, 0.4936, 0.5791], ["C", "2a", 0.28, 0.7245, 0.0097], ["C", "2a", 0.2813, 0.2431, 0.7354], ["C", "2a", 0.2846, 0.3918, 0.4888], ["C", "2a", 0.3185, 0.5409, 0.8294], ["C", "2a", 0.3191, 0.6439, 0.5633], ["C", "2a", 0.3856, -0.0093, 0.7416], ["C", "2a", 0.4329, 0.1344, 0.7244], ["C", "2a", 0.4773, 0.7189, 0.9709], ["C", "2a", 0.4966, 0.627, 0.882], ["H", "2a", 0.0262, -0.0113, 0.1742], ["H", "2a", 0.0466, 0.7855, 0.2325], ["H", "2a", 0.052, 0.1442, 0.0124], ["H", "2a", 0.0679, 0.0745, 0.3673], ["H", "2a", 0.093, 0.895, 0.4161], ["H", "2a", 0.1009, 0.0373, 0.5144], ["H", "2a", 0.1219, 0.5321, 0.1963], ["H", "2a", 0.1497, 0.8417, 0.7859], ["H", "2a", 0.2052, 0.4317, 0.4047], ["H", "2a", 0.2246, 0.2823, 0.4978], ["H", "2a", 0.2657, 0.7948, 0.0802], ["H", "2a", 0.2519, 0.6807, 0.4765], ["H", "2a", 0.2716, 0.7225, 0.6218], ["H", "2a", 0.3501, 0.1202, 0.1484], ["H", "2a", 0.3841, 0.2862, 0.9899], ["H", "2a", 0.4631, 0.3878, 0.4938], ["H", "2a", 0.4108, 0.6651, 0.2966], ["H", "2a", 0.5049, 0.9075, 0.7331], ["H", "2a", 0.4992, 0.6419, 0.5755], ["P", "2a", 0.3782, 0.425, 0.7172], ["O", "2a", 0.3774, 0.9222, 0.2777]], "relaxed_in": "r²SCAN+rVV10", "starting_structure": "a measured one from the Crystallography Open Database"}, "values": {"sites": {"C1": {"Vzz_1e21_V_per_m2": 0.89, "asymmetry": 0.15}, "C2": {"Vzz_1e21_V_per_m2": 2.94, "asymmetry": 0.15}, "C3": {"Vzz_1e21_V_per_m2": 3.18, "asymmetry": 0.14}, "C4": {"Vzz_1e21_V_per_m2": 3.01, "asymmetry": 0.11}, "C5": {"Vzz_1e21_V_per_m2": 3.21, "asymmetry": 0.16}, "C6": {"Vzz_1e21_V_per_m2": 3.35, "asymmetry": 0.08}, "C7": {"Vzz_1e21_V_per_m2": 0.38, "asymmetry": 0.33}, "C8": {"Vzz_1e21_V_per_m2": 3.4, "asymmetry": 0.06}, "C9": {"Vzz_1e21_V_per_m2": 2.24, "asymmetry": 0.41}, "C10": {"Vzz_1e21_V_per_m2": 0.92, "asymmetry": 0.17}, "C11": {"Vzz_1e21_V_per_m2": 2.28, "asymmetry": 0.42}, "C12": {"Vzz_1e21_V_per_m2": 0.82, "asymmetry": 0.33}, "C13": {"Vzz_1e21_V_per_m2": 2.95, "asymmetry": 0.17}, "C14": {"Vzz_1e21_V_per_m2": 3.26, "asymmetry": 0.12}, "C15": {"Vzz_1e21_V_per_m2": 3.05, "asymmetry": 0.13}, "C16": {"Vzz_1e21_V_per_m2": 3.25, "asymmetry": 0.13}, "H1": {"Vzz_1e21_V_per_m2": 2.73, "asymmetry": 0.07, "isotope": "2H", "quadrupole_coupling_size_MHz": 0.189, "highest_NQR_line_MHz": 0.145}, "H2": {"Vzz_1e21_V_per_m2": 2.75, "asymmetry": 0.07, "isotope": "2H", "quadrupole_coupling_size_MHz": 0.19, "highest_NQR_line_MHz": 0.146}, "H3": {"Vzz_1e21_V_per_m2": 2.88, "asymmetry": 0.06, "isotope": "2H", "quadrupole_coupling_size_MHz": 0.199, "highest_NQR_line_MHz": 0.152}, "H4": {"Vzz_1e21_V_per_m2": 2.8, "asymmetry": 0.03, "isotope": "2H", "quadrupole_coupling_size_MHz": 0.193, "highest_NQR_line_MHz": 0.147}, "H5": {"Vzz_1e21_V_per_m2": 2.82, "asymmetry": 0.03, "isotope": "2H", "quadrupole_coupling_size_MHz": 0.195, "highest_NQR_line_MHz": 0.148}, "H6": {"Vzz_1e21_V_per_m2": 2.74, "asymmetry": 0.03, "isotope": "2H", "quadrupole_coupling_size_MHz": 0.189, "highest_NQR_line_MHz": 0.143}, "H7": {"Vzz_1e21_V_per_m2": 2.87, "asymmetry": 0.06, "isotope": "2H", "quadrupole_coupling_size_MHz": 0.198, "highest_NQR_line_MHz": 0.152}, "H8": {"Vzz_1e21_V_per_m2": 2.86, "asymmetry": 0.05, "isotope": "2H", "quadrupole_coupling_size_MHz": 0.197, "highest_NQR_line_MHz": 0.151}, "H9": {"Vzz_1e21_V_per_m2": 2.78, "asymmetry": 0.03, "isotope": "2H", "quadrupole_coupling_size_MHz": 0.192, "highest_NQR_line_MHz": 0.145}, "H10": {"Vzz_1e21_V_per_m2": 2.79, "asymmetry": 0.03, "isotope": "2H", "quadrupole_coupling_size_MHz": 0.193, "highest_NQR_line_MHz": 0.146}, "H11": {"Vzz_1e21_V_per_m2": 2.78, "asymmetry": 0.06, "isotope": "2H", "quadrupole_coupling_size_MHz": 0.192, "highest_NQR_line_MHz": 0.147}, "H12": {"Vzz_1e21_V_per_m2": 2.77, "asymmetry": 0.03, "isotope": "2H", "quadrupole_coupling_size_MHz": 0.191, "highest_NQR_line_MHz": 0.145}, "H13": {"Vzz_1e21_V_per_m2": 2.8, "asymmetry": 0.03, "isotope": "2H", "quadrupole_coupling_size_MHz": 0.194, "highest_NQR_line_MHz": 0.147}, "H14": {"Vzz_1e21_V_per_m2": 2.85, "asymmetry": 0.05, "isotope": "2H", "quadrupole_coupling_size_MHz": 0.197, "highest_NQR_line_MHz": 0.15}, "H15": {"Vzz_1e21_V_per_m2": 2.86, "asymmetry": 0.07, "isotope": "2H", "quadrupole_coupling_size_MHz": 0.198, "highest_NQR_line_MHz": 0.152}, "H16": {"Vzz_1e21_V_per_m2": 2.78, "asymmetry": 0.03, "isotope": "2H", "quadrupole_coupling_size_MHz": 0.192, "highest_NQR_line_MHz": 0.146}, "H17": {"Vzz_1e21_V_per_m2": 2.85, "asymmetry": 0.05, "isotope": "2H", "quadrupole_coupling_size_MHz": 0.197, "highest_NQR_line_MHz": 0.15}, "H18": {"Vzz_1e21_V_per_m2": 2.88, "asymmetry": 0.06, "isotope": "2H", "quadrupole_coupling_size_MHz": 0.199, "highest_NQR_line_MHz": 0.152}, "H19": {"Vzz_1e21_V_per_m2": 2.78, "asymmetry": 0.03, "isotope": "2H", "quadrupole_coupling_size_MHz": 0.192, "highest_NQR_line_MHz": 0.146}, "P": {"Vzz_1e21_V_per_m2": -1.96, "asymmetry": 0.3}, "O": {"Vzz_1e21_V_per_m2": 8.62, "asymmetry": 0.02, "Vzz_axis": "towards a neighbouring P", "isotope": "17O", "quadrupole_coupling_size_MHz": 5.34, "highest_NQR_line_MHz": 1.6}}}, "ground_state": {"method": "r²SCAN+rVV10", "program": "dft", "energy_above_hull_meV_per_atom": 114, "magnetic_order": "none"}, "notes_on_the_results": {"notes": ["Among the atoms of O, Vzz lies along 2 different directions.", "By Löwdin's projections, O's p orbital along the axis of Vzz holds 1.54 electrons, and the two across it 1.77 each on average. These counts move charge from anions to cations, so they compare only between sites with like neighbours, and to about 0.03 electron. In our tests such counts followed large changes of a gradient, but not always those of about 10%.", "The remaining notes are on the crystal's structure and ground state.", "Its volume ends 9% smaller than in the measured structure from which it began. The calculation leaves out thermal and zero-point expansion."]}, "run_times": {"this_property": ["r²SCAN+rVV10 single point with electric field gradients (74 atoms, 60 k-points): 36 s on 16 vCPUs (Intel Xeon).", "r²SCAN+rVV10 single point (74 atoms, 60 k-points): 54 s on 16 vCPUs (Intel Xeon).", "Together these used 24 vCPU-minutes."]}}